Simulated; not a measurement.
{"formula": "NiFe2O4", "space_group": "P4_122", "property": "refractive index and optical absorption", "method": {"name": "r²SCAN+U by independent particles, moved to HSE06's gap, without excitons, local fields, phonons or spin–orbit coupling", "program": "dft", "known_error": "We have no test on magnets, and in our tests on 54 other crystals with direct gaps over 1.2 eV, it missed the refractive index measured below the gap by 3% on average."}, "notes": ["In a magnet one shift for all transitions is crude, and those within an ion's own shell, which colour many such crystals, are missing.", "The onsets share the error of HSE06's gap. In our tests on 44 magnetic insulators of 3d metals, HSE06 missed the measured gap, mostly an edge of absorption, by 0.7 eV on average, and was usually too wide.", "The remaining notes are on the crystal's structure and ground state.", "In our tests on oxides, the gap in r²SCAN with a U missed measured ones by 0.5 eV on average, and was about as often too wide as too narrow.", "r²SCAN+U can choose the wrong magnetic order, or give one to a crystal that really has none."], "structure": {"cell": {"a": 5.909, "c": 8.357}, "sites": [["Ni", "4a", 0, 0.2478, 0], ["Fe", "4b", 0.5, 0.2424, 0], ["Fe", "4c", 0.2503, 0.2503, 0.375], ["O", "8d", 0.0118, 0.2548, 0.753], ["O", "8d", 0.2555, 0.4889, 0.9916]], "relaxed_in": "r²SCAN+U (U = 2.4 eV on Ni and 2.5 eV on Fe)", "starting_structure": "a calculated one from the Open Quantum Materials Database"}, "values": {"refractive_index_at_long_wavelengths": 2.22, "electronic_permittivity": 4.92, "refractive_index_at_589_nm": 2.32, "birefringence_at_long_wavelengths": 0.005, "birefringence_at_589_nm": 0.005, "abbe_number": 15, "onset_of_direct_absorption_at_1_per_μm_eV": 3.55, "onset_above_band_gap_eV": 0.54, "onset_of_direct_absorption_at_10_per_μm_eV": 3.91, "direct_absorption_at_589_nm_per_μm": 0, "efficiency_of_an_ideal_solar_cell_0.5_μm_thick_by_direct_absorption_percent": 0.9}, "measured": ["Measured on NiFe2O4 (spinel, Fd-3m): electronic permittivity 7 (at 5000 nm, real part at about 5 um, above lattice modes, infrared optical constants).", "Measured on NiFe2O4 (trevorite, Fd-3m): refractive index 2.3 (at 589 nm)."], "ground_state": {"method": "r²SCAN+U", "program": "dft", "energy_above_hull_meV_per_atom": 0, "magnetic_order": "ferrimagnetic"}, "notes_on_the_results": {"notes": ["Every transition is moved up by 1.04 eV, which makes the least direct gap 3.50 eV, as in HSE06. The band gap in HSE06 is 3.01 eV, and without a phonon or the flip of a spin nothing is absorbed between the two.", "The transition across r²SCAN+U's least direct gap, at Γ, is weak: its Kane energy 2|p|²/m is 0.26 eV, as a mean over polarisations (0.01 across c and 0.76 along c). That is summed over the 4 transitions within about 0.03 eV of the lowest. The first transition at that point whose mean Kane energy is 1 eV or more lies 1.50 eV higher.", "The polarisations' onsets lie close together: their spread, from where one reaches 1 per μm to where all do, is 0.04 eV.", "Up to 10 eV, the mean ε₂, smoothed by 0.1 eV, has peaks of 7.1 at 5.2 eV, 5.6 at 6.5 eV and 4.6 at 7.3 eV.", "Sunlight (AM1.5G) offers 1.8 mA/cm² above the band gap of 3.01 eV, of which a film 500 nm thick on a mirror, with no reflection at its front, absorbs 0.4 by direct transitions. With only the radiative loss of a perfect absorber with that gap, a film's efficiency would be 0.9%."]}, "run_times": {"this_property": ["HSE06 single point (28 atoms, 32 k-points, spin-polarised): 53 s on 16 vCPUs (AMD EPYC).", "r²SCAN+U single point with independent-particle optics (28 atoms, 150 k-points, 75-point k-mesh for the optics, 282 bands, k·p interpolation between the k-points, spin-polarised): 2.2 min on 16 vCPUs (Intel Xeon).", "r²SCAN+U single point with independent-particle optics (28 atoms, 150 k-points, 1 k-point for the optics, 98 empty bands, spin-polarised): 2.3 min on 16 vCPUs (Intel Xeon).", "Together these used 86 vCPU-minutes."]}}